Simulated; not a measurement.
{"formula": "CaSeO4", "space_group": "I4_1/a", "property": "point defect", "of": {"defect": "F on O's site"}, "method": {"name": "DD-RSH-CAM supercell at one k-point, with the atoms held where r²SCAN left them after a search in PBEsol, and corrected for its size", "program": "VASP 6.6.1, with our DFT code for the band gap and the permittivities, and pydefect 0.10.1 for the correction", "known_error": "Seventeen donors' levels were 0.19 eV from measured ones on average, but the six deeper than 0.1 eV were 0.4 off and the worst 1.7."}, "notes": ["Charges from +1 to −1 were calculated, in a supercell of 60 atoms whose images lie 9.9 Å apart. There, at one mean-value k-point, away from Γ, VASP relaxed ten defect structures with PBEsol, and then, with r²SCAN, the best at each charge that the defect held. A relaxation stops, often at its first step in the second functional, once it is predicted to gain under 4 meV more in the first or 8 meV in the second, and that gain is counted. One that runs out of steps may have up to 50 meV left. The size correction (after Kumagai and Oba) uses a static permittivity of 8.7 to 10.1 by axis.", "VASP then ran DD-RSH-CAM on four of the defect's structures and on the perfect cell, with the atoms held. Those are the states that were stable in r²SCAN or might become so, and the hybrid hasn't tested any other charge. The valence-band top is the perfect cell's highest level, moved by r²SCAN's step from its k-point to the true top, and the gap of 8.1 eV is DD-RSH-CAM's by our DFT code. DD-RSH-CAM's share of exact exchange falls from 100% at short range to 32% at long range, which is the inverse of the crystal's electronic permittivity, and is half way between at 0.3 Å.", "Only the nearest neighbours are listed, so longer bonds may be left out.", "The remaining notes are on the crystal's structure and ground state.", "The gap in r²SCAN is typically 20 to 30% too narrow, by our tests."], "caution": "Some of these results are doubtful; see the notes after them.", "values": {"host_band_gap_eV": 8.12, "stable_charges": [1, 0, -1], "transition_levels": [{"charges": "+1/0", "above_valence_band_eV": 4.23, "below_conduction_band_eV": 3.89}, {"charges": "0/-1", "above_valence_band_eV": 4.26, "below_conduction_band_eV": 3.86}]}, "structure": {"origin_choice": 2, "cell": {"a": 5.055, "c": 11.631}, "sites": [["Ca", "4a", 0, 0.25, 0.125], ["Se", "4b", 0, 0.25, 0.625], ["O", "16f", 0.1319, 0.009, 0.7014]], "relaxed_in": "r²SCAN", "starting_structure": "a calculated one from the Materials Project"}, "ground_state": {"method": "r²SCAN", "program": "our DFT code", "energy_above_hull_meV_per_atom": 0, "magnetic_order": "none"}, "notes_on_the_results": {"notes": ["As the Fermi level rises through the gap, the defect's charge goes from +1 to 0, then −1. (+1/0) lies 4.23 eV above the valence-band top and 3.89 eV below the conduction-band bottom. (0/−1) lies 4.26 eV above the valence-band top and 3.86 eV below the conduction-band bottom.", "Counting from the valence-band top, the study from r²SCAN's energies, in HSE06's gap of 5.8 eV, has (+1/0) unsettled at 2.09 eV; (0/−1) at 3.16 eV. That puts (0/−1) 2.61 eV below HSE06's conduction-band bottom. That study's energy at a charge of 0 isn't plain r²SCAN's, whose self-interaction tends to spread a carrier. The trapped hole's energy is taken from its orbital, as calculated in the same structure without that carrier.", "At a charge of +1, it has 1 Se at 1.82 Å and 2 Ca at 2.61 to 2.71 Å, where O had 1 Se at 1.65 Å and 2 Ca at 2.44 to 2.50 Å. At a charge of 0, with one unpaired electron and 97% of the atoms' spin on one Se, three O and one F, it has 2 Ca at 2.21 to 2.26 Å, 1 Se at 2.27 Å and 2 O at 2.62 to 2.65 Å, where O had 1 Se at 1.65 Å and 2 Ca at 2.44 to 2.50 Å, and lies 0.5 Å off the site. At a charge of −1, it has 2 Ca at 2.13 to 2.17 Å, 2 O at 2.44 to 2.57 Å and 1 Se at 2.47 Å, where O had 1 Se at 1.65 Å and 2 Ca at 2.44 to 2.50 Å, and lies 0.8 Å off the site.", "At a charge of −1, DD-RSH-CAM leaves a force of 1.7 eV/Å, net of any in the perfect cell, on an atom, so that state might gain up to some tenths of an eV by relaxing. With self-interaction taken out, the study in r²SCAN traps a hole 3.16 eV from the valence-band top, at a charge of 0. Methods can differ by half an eV or more on such a carrier, even on one structure.", "The charge 0 is stable by only 0.01 eV, which is within this method's error, so it may not be stable at all. In our tests on nine oxides of Zn, Cd or main-group metals, DD-RSH-CAM's gap was always wider than the measured one, by 0.7 eV on average. So this gap may be too wide, and levels may lie nearer one edge or both than is given.", "Another form of this crystal is 1 meV per atom lower, so this one may be unstable to a distortion that this supercell can't hold."]}, "run_times": {"this_property": ["Our DFT code, r²SCAN DFPT permittivity and Born charges with their ground state (12 atoms, 75 k-points, further k-points of its own for the field's response): 11 s on 16 vCPUs (AMD EPYC).", "Our DFT code, RPA@r²SCAN dielectric matrix at one q-point with its ground state (12 atoms, 9 k-points, 1,334 empty bands, 150 eV screening cutoff): 17 s on 16 vCPUs (AMD EPYC).", "Our DFT code, DD-RSH-CAM single point (12 atoms, 32 k-points): 17 s on 16 vCPUs (AMD EPYC).", "Our DFT code, DD-RSH-CAM's screened stand-in single point with band energies (12 atoms, 32 k-points, bands at 1 k-point): 24 s on 16 vCPUs (AMD EPYC).", "Our DFT code, r²SCAN single point (12 atoms, 75 k-points): 6 s on 4 vCPUs (AMD EPYC).", "Our DFT code, HSE06 single point with band energies (12 atoms, 32 k-points, bands at 1 k-point): 21 s on 16 vCPUs (AMD EPYC).", "Our DFT code, r²SCAN single point with band energies (12 atoms, 128 k-points, bands at 4 k-points): 9 s on 4 vCPUs (AMD EPYC).", "Our DFT code, r²SCAN DFPT Γ-point phonons, permittivity and Born charges with their ground state (12 atoms, 75 k-points, further k-points of its own for the field's response): 24 s on 16 vCPUs (Intel Xeon).", "pydefect, finite-size charge corrections, 16 runs: 2 to 3 s each on 4 vCPUs (Intel Xeon), summing to 35 s.", "Its runs, timed or not, include those on the perfect crystal, and the semilocal search for the defect's structures."]}}